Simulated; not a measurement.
{"formula": "TiNbCAs", "space_group": "P-6m2", "property": "Bader charges", "method": {"name": "r²SCAN, with Bader's analysis of the density", "program": "our DFT code", "known_error": "In our tests on over 100 crystals, our DFT code's and VASP's mean charges of an element differed by 0.01 e in the median, and by about 0.3 e at most, in perchlorates, where our DFT code's match a calculation with all the electrons."}, "notes": ["Sites are numbered by element in the order of the structure's list, and are given only where an element's atoms differ by 0.05 e or more.", "A Bader charge is not an oxidation state: in a salt it's usually smaller, and in an alloy it also counts how the atoms share the space.", "Our own script averages the atoms' charges, and gives any maximum of the density on a bond between two like atoms of a non-metal or metalloid to those atoms.", "Electrons between the atoms, as in an electride, count as an atom's unless the density has a maximum there."], "structure": {"cell": {"a": 3.274, "c": 11.861}, "sites": [["Ti", "2g", 0, 0, 0.3493], ["Nb", "2h", "1/3", "2/3", 0.1565], ["C", "2i", "2/3", "1/3", 0.2575], ["As", "1a", 0, 0, 0], ["As", "1d", "1/3", "2/3", 0.5]], "relaxed_in": "r²SCAN", "starting_structure": "a calculated one from the Open Quantum Materials Database"}, "values": {"mean_charges_e": {"Ti": 1.6, "Nb": 1.49, "C": -1.93, "As": -1.16}, "charges_of_unlike_sites_e": {"As1": -1.12, "As2": -1.21}, "mean_basin_volumes_Å3": {"Ti": 8.9, "Nb": 12.6, "C": 12.9, "As": 20.6}}, "ground_state": {"method": "r²SCAN", "program": "our DFT code", "energy_above_hull_meV_per_atom": 3, "magnetic_order": "none"}, "run_times": {"this_property": ["Our DFT code, r²SCAN single point with Bader charges (8 atoms, 1,125 k-points): 28 s on 4 vCPUs (AMD EPYC)."]}}